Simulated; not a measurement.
{"formula": "Fe2Ni9Ga", "space_group": "P4/mmm", "property": "plasma frequency and Fermi velocity", "method": {"name": "r²SCAN", "program": "The DFT code and BoltzTraP2 26.3.1", "known_error": "In our tests on 28 metals, its plasma frequencies missed the measured ones by 13% in the median and were mostly too high, most of all in the magnets Fe and FeSn, at 1.7 and 2.6 times the measured."}, "notes": ["BoltzTraP2 interpolated the bands from 980 irreducible k-points. The sums over the Fermi surface are at 300 K, without spin–orbit coupling. The plasma frequency is Drude's, unscreened. All electrons are taken to have one mean free path λ, which isn't calculated. Correlations that make electrons heavier are left out.", "These are the figures of the magnetic order that is given, and can change much with that order.", "The remaining notes are on the crystal's structure and ground state.", "r²SCAN can give a metal moments that are too large, or that the real one lacks, and can choose the wrong order."], "values": {"plasma_frequency_eV": 4.91, "rms_fermi_velocity_1e5_m_per_s": 4.62, "resistivity_times_mean_free_path_1e-16_ohm_m2": 12.1, "lowest_plasma_frequency_eV": 4.6, "highest_plasma_frequency_eV": 5.05, "resistivity_times_mean_free_path_along_best_axis_1e-16_ohm_m2": 11.4, "resistivity_times_mean_free_path_along_worst_axis_1e-16_ohm_m2": 13.8, "spin_polarisation_of_current_percent": 65}, "structure": {"cell": {"a": 3.524, "c": 10.558}, "sites": [["Fe", "2g", 0, 0, 0.3335], ["Ni", "1c", 0.5, 0.5, 0], ["Ni", "2e", 0, 0.5, 0.5], ["Ni", "2h", 0.5, 0.5, 0.3344], ["Ni", "4i", 0, 0.5, 0.1701], ["Ga", "1a", 0, 0, 0]], "relaxed_in": "r²SCAN", "starting_structure": "a calculated one from the Alexandria database"}, "ground_state": {"method": "r²SCAN", "program": "dft", "energy_above_hull_meV_per_atom": 0, "magnetic_order": "ferromagnetic"}, "notes_on_the_results": {"notes": ["The plasma frequency is 5.05 eV in the ab plane and 4.60 along c, with a root mean square of 4.91.", "The resistivity times λ is 11.4 × 10⁻¹⁶ Ω m² in the ab plane and 13.8 along c, with a harmonic mean of 12.1.", "The mean plasma frequency is 4.46 eV for the majority spin and 2.05 eV for the minority spin, which add in squares. In these sums the two spins have 0.13 and 0.34 states per eV and atom, with root-mean-square velocities of 7.88 and 2.28 × 10⁵ m/s. With one relaxation time, the current's spin polarisation is 65%, in favour of the majority spin."]}, "run_times": {"this_property": ["r²SCAN single point with band energies, 10 runs (12 atoms, 726 k-points, spin-polarised): from 21 s (bands at 72 k-points) to 45 s (bands at 320 k-points) on 16 vCPUs (AMD EPYC), summing to 5.4 min.", "BoltzTraP2, band interpolation and Boltzmann transport, 4 runs (12 atoms, 20 bands): from 36 s (371 irreducible k-points) to 57 s (980 irreducible k-points) on 4 vCPUs (AMD EPYC), summing to 3.2 min.", "Together these used 99 vCPU-minutes."]}}